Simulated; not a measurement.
{"formula": "Ba4TiN4", "space_group": "P-1", "property": "point defect", "of": {"defect": "N vacancy", "site": ["N", "2i", 0.0755, 0.6388, 0.1373]}, "method": {"name": "r²SCAN supercell at one k-point, searched from several starting structures in PBEsol, corrected for its size, and set against HSE06's band edges", "program": "VASP 6.6.1, with our DFT code for the band edges and the permittivity, and pydefect 0.10.1 for the correction", "known_error": "Seven anion vacancies' levels were 0.6 eV from measured ones on average; formation energies were 0.5 eV off for Schottky and Frenkel pairs, nearly all in halides, and a like calculation of neutral oxygen vacancies was 0.8 eV off."}, "notes": ["Charges from +3 to +1 were calculated, in a supercell of 54 atoms whose images lie 10.7 Å apart. There, at one mean-value k-point, away from Γ, VASP relaxed six defect structures with PBEsol, and then, with r²SCAN, the best at each charge that the defect held. A relaxation stops, often at its first step in the second functional, once it is predicted to gain under 4 meV more in the first or 8 meV in the second, and that gain is counted. One that runs out of steps may have up to 50 meV left. The size correction (after Kumagai and Oba) uses a static permittivity of 21 to 31 by axis. Of three sites it is on the one that is lowest at a charge of +3, by 0.14 and 0.31 eV in PBEsol. Its other charges were started only there, and on another site its levels may differ. Of the four sites that N has, only three were calculated.", "The remaining notes are on the crystal's structure and ground state.", "The gap in r²SCAN is typically 20 to 30% too narrow, by our tests."], "caution": "Some of these results are doubtful; see the notes after them.", "structure": {"cell": {"a": 6.716, "b": 6.79, "c": 9.646, "alpha": 72.2, "beta": 79.42, "gamma": 66}, "sites": [["Ba", "2i", 0.2114, 0.005, 0.0617], ["Ba", "2i", 0.2471, 0.7304, 0.4604], ["Ba", "2i", 0.2697, 0.0766, 0.6542], ["Ba", "2i", 0.2914, 0.5245, 0.8797], ["Ti", "2i", 0.2312, 0.3381, 0.2562], ["N", "2i", 0.035, 0.1746, 0.3177], ["N", "2i", 0.0755, 0.6388, 0.1373], ["N", "2i", 0.4004, 0.3141, 0.4113], ["N", "2i", 0.4591, 0.1807, 0.1267]], "relaxed_in": "r²SCAN", "starting_structure": "a calculated one from the Materials Project"}, "values": {"host_band_gap_eV": 1.67, "stable_charges": [2, 1, 0], "further_charges_may_be_stable": true, "transition_levels": [{"charges": "+2/+1", "above_valence_band_eV": 0.7, "below_conduction_band_eV": 0.97}, {"charges": "+1/0", "above_valence_band_eV": 1.66, "below_conduction_band_eV": 0.02, "kind": "shallow donor"}], "formation_energy_with_fermi_level_at_valence_band_top_eV": {"+2": -0.24, "+1": 0.46, "0": 2.12}, "formation_energy_with_fermi_level_in_mid_gap_eV": 1.3, "growth_for_these_energies": {"chemical_potentials_from_elements_at_0_K_eV": {"N": -0.74}, "in_equilibrium_with": ["the phases into which the crystal would decompose, in its place", "solid Ba₁₂N₇ from our own calculations", "solid BaN₂ from the Materials Project"]}, "unpaired_electrons": {"+2": 1, "+1": 0}, "capture_of_a_carrier": {"charge_before": 2, "captures": "electron", "zero_phonon_line_eV": 0.97, "relaxation_energy_eV": 0.3, "mean_phonon_energy_meV": 43, "huang_rhys_factor": 7.0, "classical_barrier_to_nonradiative_capture_eV": 0.38, "emission_peak_if_radiative_eV": 0.67, "emission_width_at_300_K_eV": 0.32}}, "ground_state": {"method": "r²SCAN", "program": "our DFT code", "energy_above_hull_meV_per_atom": 44, "magnetic_order": "none"}, "notes_on_the_results": {"notes": ["Aligned by the mean electrostatic potential, HSE06's valence-band top lies 0.43 eV below r²SCAN's, and its conduction-band bottom 0.16 eV above r²SCAN's, whose gap is 1.09 eV with the supercell's settings. Unless it is said below, a deep level stays put while those edges move, so its depth changes by that edge's shift.", "The level (+1/0) is shallow: no supercell had that charge, and a hydrogen-like model with a calculated band mass of 0.76 free-electron masses binds it by roughly 0.015 eV.", "At a charge of +2, with one unpaired electron and 51% of the atoms' spin on one Ti, its nearest Ti (at first 1.96 Å away) moves about 0.05 Å outwards. At a charge of +1, its nearest Ti (at first 1.96 Å away) moves about 0.15 Å outwards.", "By these energies the crystal can't form from N₂ at 1000 K and 1 bar (−1.03 eV for N), so, of the growths that its competing phases allow, the one that needs the least of that gas is taken, whether or not it is the best. These energies put the crystal 44 meV per atom above its competing phases of other formulas, so it is taken as level with them, which narrows the chemical potentials' range or fixes them.", "At a charge of +2 the defect can capture an electron from the conduction-band bottom, which frees 0.97 eV. The atoms then move, by 2.7 amu^½ Å in mass-weighted distance, and give 0.30 eV to phonons, so the emission peaks at 0.67 eV. Of that relaxation, 0.21 eV is the correction for the cell's size, mostly for the ions' polarisation beyond it. The motion and its forces are only those within the cell. By the forces that set off that motion, the phonons' mean energy is 43 meV, and so the Huang–Rhys factor is 7.0. That makes the band 0.27 eV wide at half its height in the cold, and 0.32 eV at 300 K. The two states' parabolas cross 0.38 eV up, which is the classical barrier to capture without light. Any error in HSE06's gap passes into these energies. Stiff modes rule the phonons' mean energy, so the Huang–Rhys factor is a lower bound. In our tests in GaN, this method's emission peaks were 0.15 to 0.9 eV too low.", "No run was made at a charge of 0, so a deeper state there isn't ruled out. No run was made at a negative charge, since the search stops where PBEsol shows no level of the defect's own for more electrons, so such a state isn't ruled out.", "These numbers aren't settled, and are only for information. With the Fermi level at the valence-band top, the formation energy came out at 0.91 eV at a charge of +3.", "With the Fermi level less than 0.12 eV above the valence-band top its energy is below zero, so it would form until it had pushed the Fermi level back."]}, "run_times": {"this_property": ["Our DFT code, r²SCAN single point (18 atoms, 24 k-points): 18 s on 4 vCPUs (Intel Xeon).", "Our DFT code, HSE06 single point with band energies (18 atoms, 48 k-points, bands at 1 k-point): 2.6 min on 32 vCPUs (Intel Xeon).", "Our DFT code, r²SCAN single point with band energies (18 atoms, 60 k-points, bands at 4 k-points): 10 s on 16 vCPUs (Intel Xeon).", "Our DFT code, r²SCAN DFPT Γ-point phonons, permittivity and Born charges with their ground state (18 atoms, 75 k-points, further k-points of its own for the field's response): 91 s on 16 vCPUs (AMD EPYC).", "pydefect, finite-size charge corrections, 11 runs: 1 to 4 s each on 4 vCPUs (AMD EPYC), summing to 28 s.", "Its runs, timed or not, include those on the perfect crystal, and any on an element, but not those behind its hull of competing phases."]}}